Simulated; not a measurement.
{"formula": "Rb2NaInF6", "space_group": "Fm-3m", "property": "band gap", "method": {"name": "HSE06, without phonons or spin–orbit coupling, but for the values that name the coupling", "program": "dft"}, "structure": {"cell": {"a": 8.659}, "sites": [["Rb", "8c", 0.25, 0.25, 0.25], ["Na", "4a", 0, 0, 0], ["In", "4b", 0.5, 0.5, 0.5], ["F", "24e", 0.2602, 0, 0]], "relaxed_in": "r²SCAN", "starting_structure": "a calculated one from the Open Quantum Materials Database"}, "values": {"band_gap_eV": 7.78, "gap_type": "indirect, but nearly direct", "valence_top_at": "L", "conduction_bottom_at": "Γ", "least_direct_gap_eV": 7.8, "least_direct_gap_at": "Γ", "band_gap_with_spin_orbit_eV": 7.77}, "ground_state": {"method": "r²SCAN", "program": "dft", "energy_above_hull_meV_per_atom": 0, "band_gap_eV": 6.46, "magnetic_order": "none"}, "notes_on_the_results": {"notes": ["The gap with spin–orbit coupling is HSE06's, less the 0.01 eV that the coupling takes from the gap in r²SCAN on this structure.", "The remaining notes are on the crystal's structure and ground state.", "The crystal's relaxation began in space group I4/m with 10 atoms in the primitive cell, and ended within 0.03 Å of the higher symmetry of space group Fm-3m."], "on_the_method": {"known_error": "In our tests on 19 halides to which it gave over 6 eV, HSE06 was 2 eV narrower than the measured gap on average."}}, "run_times": {"this_property": ["HSE06 single point with band energies (10 atoms, 3×3×3 k-mesh, bands at 4 k-points): 15 s on 16 vCPUs (Intel Xeon).", "r²SCAN+SOC single point with band energies (10 atoms, 4×4×4 k-mesh, with a search for the band edges over many further k-points): 8 s on 16 vCPUs (Intel Xeon).", "Together these used 6.1 vCPU-minutes.", "Of these, the runs added for a study of the band edges with spin–orbit coupling (methods run: r²SCAN+SOC) used 2.1 vCPU-minutes.", "A calculation may also rest on runs that weren't added for it."]}}